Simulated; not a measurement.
{"formula": "CsOsO3N", "space_group": "Pnma", "property": "infrared spectrum", "method": {"name": "r²SCAN, from the harmonic vibrations at Γ and the Born charges", "program": "dft", "known_error": "In our tests of r²SCAN on 200 measured infrared and Raman lines of 41 crystals, half of the frequencies were within 1.6% and nine in ten within 7%, soft ones worst, but no intensity was compared with a measurement."}, "notes": ["By symmetry, the optical modes are 11Ag + 7B1g + 11B2g + 7B3g, seen in Raman spectra alone; 10B1u + 6B2u + 10B3u, seen in infrared spectra alone; and 7Au, seen in neither.", "Only a few kinds of bond are examined in naming a mode's motion, so it may also stretch others.", "The lines are at their harmonic, transverse frequencies, and a negative one is imaginary. Stability away from Γ wasn't calculated. Intensities are areas, averaged over directions and for a mole of the formula as it's written. A relative one has the largest as 100, and is null where symmetry forbids the line. Brackets give the direction of the field that is absorbed. Only the main shares of the kinetic energy are given.", "The values leave out spin–orbit coupling.", "The remaining notes are on the crystal's structure and ground state.", "The gap in r²SCAN is typically 20 to 30% too narrow, by our tests."], "caution": "Some of these results are doubtful; see the notes after them.", "values": {"infrared_active_lines": 26, "strongest_line_cm-1": 890, "its_intensity_km_per_mol": 440, "total_intensity_km_per_mol": 1338, "highest_polar_longitudinal_frequency_cm-1": 1091, "lines": [{"frequency_cm-1": -15, "symmetry": "Au", "relative_intensity": null, "raman_active": false, "kinetic_energy": "Cs 59%, O 30%"}, {"frequency_cm-1": 13, "symmetry": "B3g", "relative_intensity": null, "raman_active": true, "kinetic_energy": "Cs 49%, Os 19%, N 17%"}, {"frequency_cm-1": 30, "symmetry": "B3g", "relative_intensity": null, "raman_active": true, "kinetic_energy": "O 42%, Os 39%, Cs 17%"}, {"frequency_cm-1": 35, "symmetry": "B1g", "relative_intensity": null, "raman_active": true, "kinetic_energy": "Cs 50%, Os 38%"}, {"frequency_cm-1": 36, "symmetry": "B2g", "relative_intensity": null, "raman_active": true, "kinetic_energy": "Cs 47%, Os 37%, O 16%"}, {"frequency_cm-1": 36, "symmetry": "Ag", "relative_intensity": null, "raman_active": true, "kinetic_energy": "Os 49%, Cs 36%"}, {"frequency_cm-1": 38, "symmetry": "B3u (∥ a)", "relative_intensity": 0, "raman_active": false, "kinetic_energy": "Os 49%, Cs 33%, O 17%"}, {"frequency_cm-1": 42, "symmetry": "Ag", "relative_intensity": null, "raman_active": true, "kinetic_energy": "Os 75%, O 17%"}, {"frequency_cm-1": 48, "symmetry": "B1u (∥ c)", "relative_intensity": 0, "raman_active": false, "kinetic_energy": "Os 62%"}, {"frequency_cm-1": 53, "symmetry": "B2g", "relative_intensity": null, "raman_active": true, "kinetic_energy": "Os 69%, O 16%"}, {"frequency_cm-1": 53, "symmetry": "Au", "relative_intensity": null, "raman_active": false, "kinetic_energy": "Os 72%, O 23%"}, {"frequency_cm-1": 55, "symmetry": "B1g", "relative_intensity": null, "raman_active": true, "kinetic_energy": "Cs 34%, Os 32%, O 32%"}, {"frequency_cm-1": 55, "symmetry": "Ag", "relative_intensity": null, "raman_active": true, "kinetic_energy": "Cs 94%"}, {"frequency_cm-1": 56, "symmetry": "B2u (∥ b)", "relative_intensity": 4, "raman_active": false, "kinetic_energy": "Cs 59%, Os 23%"}, {"frequency_cm-1": 62, "symmetry": "B3u (∥ a)", "relative_intensity": 0, "raman_active": false, "kinetic_energy": "Cs 65%, Os 26%"}, {"frequency_cm-1": 64, "symmetry": "Ag", "relative_intensity": null, "raman_active": true, "kinetic_energy": "Cs 64%, Os 27%"}, {"frequency_cm-1": 66, "symmetry": "B1u (∥ c)", "relative_intensity": 5, "raman_active": false, "kinetic_energy": "Cs 59%, Os 23%, O 18%"}, {"frequency_cm-1": 70, "symmetry": "B2g", "relative_intensity": null, "raman_active": true, "kinetic_energy": "Cs 54%, Os 34%"}, {"frequency_cm-1": 72, "symmetry": "B3u (∥ a)", "relative_intensity": 4, "raman_active": false, "kinetic_energy": "Cs 65%, Os 24%"}, {"frequency_cm-1": 72, "symmetry": "B1u (∥ c)", "relative_intensity": 0, "raman_active": false, "kinetic_energy": "Cs 76%"}, {"frequency_cm-1": 75, "symmetry": "B2g", "relative_intensity": null, "raman_active": true, "kinetic_energy": "Cs 85%"}, {"frequency_cm-1": 80, "symmetry": "Au", "relative_intensity": null, "raman_active": false, "kinetic_energy": "Cs 41%, O 40%, N 17%"}, {"frequency_cm-1": 80, "symmetry": "B3g", "relative_intensity": null, "raman_active": true, "kinetic_energy": "O 68%, Cs 18%"}, {"frequency_cm-1": 85, "symmetry": "B2g", "relative_intensity": null, "raman_active": true, "kinetic_energy": "O 57%, N 27%"}, {"frequency_cm-1": 86, "symmetry": "B1g", "relative_intensity": null, "raman_active": true, "kinetic_energy": "O 72%"}, {"frequency_cm-1": 87, "symmetry": "B1u (∥ c)", "relative_intensity": 0, "raman_active": false, "kinetic_energy": "O 50%, N 25%, Cs 19%"}, {"frequency_cm-1": 93, "symmetry": "B3g", "relative_intensity": null, "raman_active": true, "kinetic_energy": "O 60%, N 19%, Cs 15%"}, {"frequency_cm-1": 99, "symmetry": "B3u (∥ a)", "relative_intensity": 0, "raman_active": false, "kinetic_energy": "O 58%, N 35%"}, {"frequency_cm-1": 103, "symmetry": "Au", "relative_intensity": null, "raman_active": false, "kinetic_energy": "O 90%"}, {"frequency_cm-1": 103, "symmetry": "B2u (∥ b)", "relative_intensity": 0, "raman_active": false, "kinetic_energy": "O 90%"}, {"frequency_cm-1": 108, "symmetry": "Ag", "relative_intensity": null, "raman_active": true, "kinetic_energy": "O 62%, N 30%"}, {"frequency_cm-1": 111, "symmetry": "B2u (∥ b)", "relative_intensity": 0, "raman_active": false, "kinetic_energy": "O 71%, N 23%"}, {"frequency_cm-1": 120, "symmetry": "B1g", "relative_intensity": null, "raman_active": true, "kinetic_energy": "O 68%, N 28%"}, {"frequency_cm-1": 303, "symmetry": "B2u (∥ b)", "relative_intensity": 3, "raman_active": false, "kinetic_energy": "O 93%"}, {"frequency_cm-1": 304, "symmetry": "Au", "relative_intensity": null, "raman_active": false, "kinetic_energy": "O 91%"}, {"frequency_cm-1": 315, "symmetry": "Ag", "relative_intensity": null, "raman_active": true, "kinetic_energy": "O 94%"}, {"frequency_cm-1": 316, "symmetry": "B1g", "relative_intensity": null, "raman_active": true, "kinetic_energy": "O 94%"}, {"frequency_cm-1": 321, "symmetry": "B1u (∥ c)", "relative_intensity": 3, "raman_active": false, "kinetic_energy": "O 92%"}, {"frequency_cm-1": 321, "symmetry": "B2g", "relative_intensity": null, "raman_active": true, "kinetic_energy": "O 94%"}, {"frequency_cm-1": 323, "symmetry": "B3g", "relative_intensity": null, "raman_active": true, "kinetic_energy": "O 94%"}, {"frequency_cm-1": 324, "symmetry": "B3u (∥ a)", "relative_intensity": 3, "raman_active": false, "kinetic_energy": "O 93%"}, {"frequency_cm-1": 342, "symmetry": "B2g", "relative_intensity": null, "raman_active": true, "kinetic_energy": "O 84%"}, {"frequency_cm-1": 343, "symmetry": "B1u (∥ c)", "relative_intensity": 1, "raman_active": false, "kinetic_energy": "O 86%"}, {"frequency_cm-1": 344, "symmetry": "Ag", "relative_intensity": null, "raman_active": true, "kinetic_energy": "O 86%"}, {"frequency_cm-1": 344, "symmetry": "B3u (∥ a)", "relative_intensity": 3, "raman_active": false, "kinetic_energy": "O 85%"}, {"frequency_cm-1": 390, "symmetry": "B1g", "relative_intensity": null, "raman_active": true, "kinetic_energy": "N 59%, O 35%"}, {"frequency_cm-1": 392, "symmetry": "B2u (∥ b)", "relative_intensity": 2, "raman_active": false, "kinetic_energy": "N 60%, O 33%"}, {"frequency_cm-1": 393, "symmetry": "Au", "relative_intensity": null, "raman_active": false, "kinetic_energy": "N 59%, O 36%"}, {"frequency_cm-1": 395, "symmetry": "Ag", "relative_intensity": null, "raman_active": true, "kinetic_energy": "N 60%, O 32%"}, {"frequency_cm-1": 396, "symmetry": "B1u (∥ c)", "relative_intensity": 1, "raman_active": false, "kinetic_energy": "N 61%, O 32%"}, {"frequency_cm-1": 396, "symmetry": "B3g", "relative_intensity": null, "raman_active": true, "kinetic_energy": "N 60%, O 33%"}, {"frequency_cm-1": 396, "symmetry": "B3u (∥ a)", "relative_intensity": 0, "raman_active": false, "kinetic_energy": "N 60%, O 33%"}, {"frequency_cm-1": 398, "symmetry": "B2g", "relative_intensity": null, "raman_active": true, "kinetic_energy": "N 60%, O 34%"}, {"frequency_cm-1": 890, "symmetry": "B2u (∥ b)", "relative_intensity": 100, "raman_active": false, "kinetic_energy": "O 89%", "motion": "stretches Os–O"}, {"frequency_cm-1": 890, "symmetry": "Ag", "relative_intensity": null, "raman_active": true, "kinetic_energy": "O 89%", "motion": "stretches Os–O"}, {"frequency_cm-1": 893, "symmetry": "Au", "relative_intensity": null, "raman_active": false, "kinetic_energy": "O 89%", "motion": "stretches Os–O"}, {"frequency_cm-1": 893, "symmetry": "B3g", "relative_intensity": null, "raman_active": true, "kinetic_energy": "O 89%", "motion": "stretches Os–O"}, {"frequency_cm-1": 895, "symmetry": "B1g", "relative_intensity": null, "raman_active": true, "kinetic_energy": "O 89%", "motion": "stretches Os–O"}, {"frequency_cm-1": 902, "symmetry": "B2g", "relative_intensity": null, "raman_active": true, "kinetic_energy": "O 88%", "motion": "stretches Os–O"}, {"frequency_cm-1": 902, "symmetry": "B1u (∥ c)", "relative_intensity": 79, "raman_active": false, "kinetic_energy": "O 89%", "motion": "stretches Os–O"}, {"frequency_cm-1": 903, "symmetry": "B3u (∥ a)", "relative_intensity": 32, "raman_active": false, "kinetic_energy": "O 89%", "motion": "stretches Os–O"}, {"frequency_cm-1": 922, "symmetry": "Ag", "relative_intensity": null, "raman_active": true, "kinetic_energy": "O 92%", "motion": "stretches Os–O"}, {"frequency_cm-1": 925, "symmetry": "B1u (∥ c)", "relative_intensity": 2, "raman_active": false, "kinetic_energy": "O 93%", "motion": "stretches Os–O"}, {"frequency_cm-1": 929, "symmetry": "B3u (∥ a)", "relative_intensity": 30, "raman_active": false, "kinetic_energy": "O 94%", "motion": "stretches Os–O"}, {"frequency_cm-1": 933, "symmetry": "B2g", "relative_intensity": null, "raman_active": true, "kinetic_energy": "O 94%", "motion": "stretches Os–O"}, {"frequency_cm-1": 1082, "symmetry": "Ag", "relative_intensity": null, "raman_active": true, "kinetic_energy": "N 90%", "motion": "stretches Os–N"}, {"frequency_cm-1": 1085, "symmetry": "B1u (∥ c)", "relative_intensity": 8, "raman_active": false, "kinetic_energy": "N 90%", "motion": "stretches Os–N"}, {"frequency_cm-1": 1085, "symmetry": "B3u (∥ a)", "relative_intensity": 19, "raman_active": false, "kinetic_energy": "N 91%", "motion": "stretches Os–N"}, {"frequency_cm-1": 1089, "symmetry": "B2g", "relative_intensity": null, "raman_active": true, "kinetic_energy": "N 91%", "motion": "stretches Os–N"}]}, "structure": {"cell": {"a": 8.431, "b": 7.274, "c": 8.076}, "sites": [["Cs", "4c", 0.1343, 0.25, 0.1568], ["Os", "4c", 0.1219, 0.25, 0.6601], ["O", "4c", 0.4655, 0.25, 0.9807], ["O", "8d", 0.12, 0.0537, 0.7837], ["N", "4c", 0.2918, 0.25, 0.5519]], "relaxed_in": "r²SCAN", "starting_structure": "a measured one from the Crystallography Open Database"}, "ground_state": {"method": "r²SCAN", "program": "dft", "energy_above_hull_meV_per_atom": 112, "magnetic_order": "none"}, "notes_on_the_results": {"notes": ["The Born charges, as means over directions and each element's atoms, are 1.47 for Cs, 2.55 for Os, −1.07 for O and −0.79 for N. A line's dipole needn't follow from the mean Born charges, since their principal values run from −2.24 to −0.45 for O and from −1.54 to −0.38 for N.", "The lowest vibration at Γ, at 15i cm⁻¹, is too near zero to tell whether the crystal would distort."]}, "run_times": {"this_property": ["r²SCAN DFPT Γ-point phonons, permittivity and Born charges with their ground state (24 atoms, 24 k-points, further k-points of its own for the field's response): 44 s on 16 vCPUs (AMD EPYC)."]}}